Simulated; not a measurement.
{"formula": "Bi3In5S12", "space_group": "C2/m", "property": "point defect", "of": {"defect": "In vacancy", "site": ["In", "2c", 0, 0, 0.5]}, "method": {"name": "r²SCAN supercell at one k-point, searched from several starting structures in PBEsol, corrected for its size, and set against HSE06's band edges", "program": "VASP 6.6.1, with our DFT code for the band edges and the permittivity, and pydefect 0.10.1 for the correction"}, "notes": ["At a charge of −1 or above, the vacancy's holes can bond the anions around it in many ways. So further starting structures brought those anions together, or moved one towards the empty site. The most promising new structures, if any, were also relaxed in r²SCAN, and count where it finds them clearly lower. A still lower one isn't ruled out.", "Only the nearest neighbours are listed, so longer bonds may be left out.", "The remaining notes are on the crystal's structure and ground state.", "With spin–orbit coupling a gap in r²SCAN is usually too narrow, so it needn't be nearer the real one than the gap without."], "caution": "Some of these results are doubtful; see the notes after them.", "structure": {"cell": {"a": 33.42, "b": 3.893, "c": 14.465, "beta": 90.37}, "sites": [["Bi", "4i", 0.1344, 0, 0.4855], ["Bi", "4i", 0.3228, 0, 0.7698], ["Bi", "4i", 0.447, 0, 0.2903], ["In", "2a", 0, 0, 0], ["In", "2c", 0, 0, 0.5], ["In", "4i", 0.0699, 0, 0.22], ["In", "4i", 0.2179, 0, 0.9161], ["In", "4i", 0.3264, 0, 0.2799], ["In", "4i", 0.4022, 0, 0.0058], ["S", "4i", 0.0057, 0, 0.3186], ["S", "4i", 0.0621, 0, 0.9013], ["S", "4i", 0.1144, 0, 0.6816], ["S", "4i", 0.1251, 0, 0.1028], ["S", "4i", 0.1931, 0, 0.3483], ["S", "4i", 0.2217, 0, 0.7372], ["S", "4i", 0.2277, 0, 0.0902], ["S", "4i", 0.3185, 0, 0.459], ["S", "4i", 0.3376, 0, 0.1016], ["S", "4i", 0.397, 0, 0.6897], ["S", "4i", 0.4473, 0, 0.473], ["S", "4i", 0.4661, 0, 0.8947]], "relaxed_in": "r²SCAN", "starting_structure": "a calculated one from the Materials Project"}, "values": {"host_band_gap_eV": 2.09, "stable_charges": [1, -3], "further_charges_may_be_stable": true, "transition_levels": [{"charges": "+1/-3", "above_valence_band_eV": 0.78, "below_conduction_band_eV": 1.31}], "formation_energy_with_fermi_level_at_valence_band_top_eV": {"+1": 0.94, "-1": 3.01, "-3": 4.06}, "formation_energy_with_fermi_level_in_mid_gap_eV": 0.92, "growth_for_these_energies": {"favours_the_defect": "most", "chemical_potentials_from_elements_at_0_K_eV": {"In": -1.92}, "in_equilibrium_with": ["the phases into which the crystal would decompose, in its place", "elemental S", "solid In₂S₃ from the Materials Project"]}, "opposite_growth": {"chemical_potentials_from_elements_at_0_K_eV": {"In": -0.82}, "in_equilibrium_with": ["the phases into which the crystal would decompose, in its place", "elemental Bi", "solid In₂S₃ from the Materials Project", "solid BiInS₃ (structure by analogy)"], "adds_to_formation_energy_eV": 1.1}}, "ground_state": {"method": "r²SCAN", "program": "our DFT code", "energy_above_hull_meV_per_atom": 10, "magnetic_order": "none"}, "notes_on_the_results": {"notes": ["Charges from +1 to −3 were calculated, in a supercell of 120 atoms whose images lie 11.7 Å apart. There, at one mean-value k-point, away from Γ, VASP relaxed 43 defect structures with PBEsol, and then, with r²SCAN, the best at each charge that the defect held. A relaxation stops, often at its first step in the second functional, once it is predicted to gain under 4 meV more in the first or 8 meV in the second, and that gain is counted. One that runs out of steps may have up to 50 meV left. The size correction (after Kumagai and Oba) uses a static permittivity of 28 to 63 by axis. Of three sites it is on the one that is lowest at a charge of −3, by 0.01 and 0.50 eV in PBEsol. Its other charges were started only there, and on another site its levels may differ. Of the ten sites that In has, only three were calculated.", "Aligned by the mean electrostatic potential, HSE06's valence-band top lies 0.33 eV below r²SCAN's, and its conduction-band bottom 0.12 eV above r²SCAN's, whose gap is 1.65 eV with the supercell's settings. These values leave out spin–orbit coupling, which narrows the ground state's gap by 0.12 eV. Unless it is said below, a deep level stays put while those edges move, so its depth changes by that edge's shift.", "The level (+1/−3) is where those two charges cross, but the charge 0 may be stable between them, since its hole might trap itself in so polar a crystal, and no distortion that would trap it was calculated. The charge of +1 may not be stable at all, since the state at a charge of 0 may lie lower.", "At a charge of −3, its 6 nearest S (at first 2.65 Å away) move by up to 0.2 Å outwards and 0.1 Å inwards. At a charge of +1, one S atom nearby moves 2.4 Å, into the empty site, and then has 2 S at 2.03 to 2.12 Å.", "At a charge of −1 it or the atoms near it can rearrange, but the best such structure that was found misses being stable by 0.51 eV where it comes nearest: its 6 nearest S (at first 2.65 Å away) move by up to 0.3 Å outwards and 0.7 Å inwards, and two S have formed a bond of 2.09 Å.", "These energies put the crystal 10 meV per atom above its competing phases of other formulas, which is within the functional's error, so it is taken as level with them, which narrows the chemical potentials' range or fixes them.", "These further numbers aren't settled. By r²SCAN's own states, at +1, −1 and −3, without the trapped one, (+1/−3) lies 0.78 eV above the valence-band top. The distortion that traps the hole costs 0.82 eV, so that its light would peak at 1.06 eV. With a calculated band mass of 1.2 free-electron masses, a hydrogen-like model would bind the hole at a charge of 0 by under 0.01 eV.", "With the Fermi level at the valence-band top, S on In's site and a distant vacancy of S together cost 1.7 eV less, so there this vacancy may turn into such a pair.", "With the Fermi level at the valence-band top, the formation energy is 3.84 eV at a charge of −2. By these runs that charge is never stable.", "With the Fermi level less than 0.74 eV below the conduction-band bottom its energy is below zero, so it would form until it had pushed the Fermi level back.", "The remaining notes are on the crystal's structure and ground state.", "The crystal's relaxation began in space group P1 with 40 atoms in the primitive cell, and ended within 0.03 Å of the higher symmetry of space group C2/m.", "The ground state's band edges weren't searched for again with spin–orbit coupling, so its gap with that may be too wide.", "Spin–orbit coupling narrows the gap in r²SCAN little, if at all. In our tests on such compounds of Pb, Bi or Po, that gap was typically 20 to 30% narrower than HSE06's, which may itself be too wide."], "on_the_method": {"known_error": "This sort of defect wasn't checked systematically, but donors' levels deeper than 0.1 eV were 0.4 eV from measured ones on average, and anion vacancies' 0.6 eV; formation energies were 0.5 eV off for Schottky and Frenkel pairs, nearly all in halides, and a like calculation of neutral oxygen vacancies was 0.8 eV off."}}, "run_times": {"this_property": ["Our DFT code, r²SCAN single point, 2 runs (40 atoms): 12 s (10 k-points) and 76 s (48 k-points) on 16 vCPUs (Intel Xeon).", "Our DFT code, HSE06 single point with band energies (40 atoms, 6 k-points, bands at 4 k-points): 5.5 min on 32 vCPUs (Intel Xeon).", "Our DFT code, r²SCAN single point with band energies (40 atoms, 20 k-points, bands at 4 k-points): 17 s on 16 vCPUs (AMD EPYC).", "Our DFT code, r²SCAN DFPT Γ-point phonons, permittivity and Born charges with their ground state (40 atoms, 20 k-points, further k-points of its own for the field's response): 21 min on 16 vCPUs (Intel Xeon).", "Our DFT code, r²SCAN DFPT Γ-point phonons with their ground state (40 atoms, 64 k-points): 74 min on 16 vCPUs (Intel Xeon).", "pydefect, finite-size charge corrections, 48 runs: 2 to 4 s each on 4 vCPUs, summing to 1.8 min.", "Its runs, timed or not, include those on the perfect crystal, and any on an element, but not those behind its hull of competing phases."]}}